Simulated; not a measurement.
{"step": "SiF2N(CH3)2* → SiFN(CH3)2* + F*", "face": "δ-Ni₂Si(100)", "about": "Part of a network of reactions for the thermal atomic layer deposition of Ni2Si on itself. The slab was cut from the crystal at rev-vdW-DF2's lattice (a = 5.016, b = 3.715, c = 7.040 Å), and is 6.9 Å thick, with its lowest 44% of atoms held and Ni outermost. In rev-vdW-DF2 it had the lowest surface energy, by only 1 to 3%, of 57 endings of 9 low-index faces that aren't polar, each in its smallest cell, at chemical potentials midway between those of the film's equilibria with its two neighbouring solids. In rev-vdW-DF2's tests of this slab with Cl, CO and an adatom, a finer k-mesh than the energies' moved an energy of adsorption by up to 0.007 eV (0.5%), a wider cell (where the site was the same) by 0.009 eV (0.7%), and more held layers by 0.07 eV (5.0%), where the percentages are of those energies' mean size. The film is taken to be this form of the crystal, though it may grow in another, or be amorphous.", "method": "Plane-wave PAW DFT in our DFT code. rev-vdW-DF2 made the structures and vibrations, from starts that learned potentials proposed, and r²SCAN+rVV10, optB88-vdW and RPBE are single points on those structures. optB88-vdW is close kin to rev-vdW-DF2, so their agreement shows little, and RPBE has no dispersion, so it binds large fragments too weakly. A star marks what is adsorbed. Each fragment is alone in its cell on a clean face, where a film that grows is crowded and rough. Energies are electronic, with no zero-point energy unless they say so. The slab is Ni48Si24, with its lowest 32 atoms held, in a cell of 1.05 nm² by 25 Å, with a dipole correction. Its k-mesh is 2×2 shifted for structures and 3×3 for energies, which are extrapolated from a Gaussian smearing of 0.2 eV. Each energy had a search for lower electronic states. rev-vdW-DF2's also tested for a magnet, and the other methods have spin only where it found one. Wavenumbers are with the slab held still, so by the reduced mass the stretch of a bond to one of its atoms is too low, by up to about half where that atom is much the lighter. Reactants and products are each at their lowest found, and apart, from runs that aren't among those timed here. Atoms count as bonded within 1.22 times the sum of their covalent radii plus 0.1 Å, and hollows of different stacking aren't told apart.", "search": "The learned potential PET-MAD began 18 scans and 40 guesses with the bonds half made, and refined the lowest, which it also tried at 24 other places. Another learned potential climbed from 32 copies of the lowest tops. DFT tried 2 of the lowest paths, and a lower one may exist. Moves between sites and conformers are taken to be faster than the step. One calculator jumped between all these structures, which is the likely cause of any warning on its trajectory's energy.", "known_errors": ["Against 15 barriers of small molecules on Ru, Rh, Ir and NiAl, derived from measurements (three are those of functionals that match molecular beams, one of them RPBE), the mean absolute error was 0.41 eV (46% of the mean size) in rev-vdW-DF2, 0.50 (55%) in r²SCAN+rVV10, 0.35 (39%) in optB88-vdW and 0.16 (18%) in RPBE. On average rev-vdW-DF2 put the 7 from the gas 0.56 eV (77%) too low, the 5 splittings on the surface 0.29 eV (31%) too low and the 3 recombinations 0.28 eV (22%) too high. In rev-vdW-DF2, 29 differences between them of over 0.2 eV (0.87 on average) were 58% off, and 86% had the right sign. So rev-vdW-DF2 missed our pass mark (0.2 eV and 25%, with differences under 50% off and 85% right in sign). RPBE met it. Trends between faces are barely tested. No measured case had a halogen, a precursor or a large ligand, or was on Mo or a silicide.", "A random 162 steps were searched again on PET-MAD alone, about three times as hard and from another seed. In rev-vdW-DF2 its top was over 0.1 eV lower (about 14% of a typical barrier) in 24, and that much higher in 11. Only 10 of the lower ones were converged saddles that lead to the products, and those were at most 0.5 eV lower.", "As a test of the program alone, VASP made r²SCAN+rVV10 single points on the same structures for 1099 steps of smaller fragments without spin. Its barriers differed from our DFT code's by a mean 0.004 eV (0.6% of their mean size), and by at most 0.03."], "outcome": "The top is a saddle that was converged on DFT's forces, with a negative curvature along its mode. DFT relaxations from its two sides gave the structures before and after it. Those could stop at 0.05 eV/Å, so either may be a shelf and no true minimum.", "top_above_the_reactants_eV": {"rev-vdW-DF2": 1.02, "r²SCAN+rVV10": 1.12, "optB88-vdW": 1.05, "RPBE": 1.2, "range": "0.18 eV, 16% of their mean size (0.10 eV without RPBE)"}, "reaction_energy_eV": {"rev-vdW-DF2": 0.67, "r²SCAN+rVV10": 0.69, "optB88-vdW": 0.73, "RPBE": 0.74, "range": "0.07 eV, 10% of their mean size (0.06 eV without RPBE)", "signs": "agree"}, "rates": {"about": "By transition-state theory, at kT/h over the highest in free energy of the top and the two sides, with no tunnelling, diffusion or count of equivalent paths. Where two fragments meet, a constant is per site, and is to be multiplied by both coverages. The adsorbate's atoms vibrate harmonically on a rigid slab, with imaginary modes and those under 50 cm⁻¹ raised to that, which understates the entropy of what is loosely bound.", "°C": [200, 300, 400], "forward": {"rev-vdW-DF2_zero_point_change_to_the_top_eV": -0.03, "rev-vdW-DF2_prefactor_over_the_top_at_300_°C_per_s": "2.3e+12", "log10_rate_constant_per_s": {"rev-vdW-DF2": [1.8, 3.7, 5.0], "r²SCAN+rVV10": [0.7, 2.8, 4.2], "optB88-vdW": [1.5, 3.4, 4.8], "RPBE": [-0.1, 2.1, 3.6], "range": [1.9, 1.6, 1.4], "range_without_RPBE": [1.1, 0.9, 0.8]}}, "backward": {"rev-vdW-DF2_zero_point_change_to_the_top_eV": 0.0, "rev-vdW-DF2_prefactor_over_the_top_at_300_°C_per_s": "1.9e+12", "log10_rate_constant_per_s": {"rev-vdW-DF2": [8.6, 9.3, 9.7], "r²SCAN+rVV10": [7.8, 8.6, 9.1], "optB88-vdW": [9.0, 9.6, 10.0], "RPBE": [7.5, 8.3, 8.9], "range": [1.5, 1.3, 1.1], "range_without_RPBE": [1.2, 1.0, 0.9]}}}, "in_rev-vdW-DF2": {"apart": {"SiF2N(CH3)2*": "N to 1 Ni; Si to 2 Ni", "SiFN(CH3)2*": "N to 1 Ni; Si to 3 Ni", "F*": "F to 1 Si"}, "along_the_path": {"before": {"eV_against_the_top_on_the_structures_mesh": -1.02, "parting_Si10–F11_Å": 1.63, "bonded": "N to 1 Ni; Si to 1 Ni"}, "top": {"eV_against_the_top_on_the_structures_mesh": 0.0, "parting_Si10–F11_Å": 2.31, "bonded": "N to 1 Ni; Si to 2 Ni; F to 1 Si"}, "after": {"eV_against_the_top_on_the_structures_mesh": -0.33, "parting_Si10–F11_Å": 3.23, "bonded": "N to 1 Ni; Si to 3 Ni; F to 1 Si"}}, "at_the_top": {"bonds_to_the_slab_Å": {"N5–Ni(s)": [2.04], "Si10–Ni(s)": [2.18, 2.62], "F11–Si(s)": [1.75]}, "own_bonds_Å": {"C1–N5": 1.48, "N5–C6": 1.49, "N5–Si10": 1.8, "Si10–F12": 1.62}, "bader_charge_e": -0.48, "bader_charges_e": {"C1": 0.3, "N5": -1.36, "C6": 0.29, "Si10": 1.87, "F11": -0.87, "F12": -0.85}, "work_function_eV": {"clean": 4.95, "with_it": 4.54}, "d_band_centre_of_the_bonded_atoms_when_clean_eV": -1.34, "largest_move_of_a_slab_atom_Å": 0.32, "wavenumbers_cm-1": "157i 73 90 103 139 163 174 183 208 222 252 289 318 409 450 469 606 815 902 1008 1080 1103 1137 1219 1389 1415 1425 1433 1448 1452 2910 2928 2980 2990 3020 3083", "structure_Å": "C1 0.00 0.00 2.93; H2 1.08 -0.19 2.92; H3 -0.30 0.26 3.96; H4 -0.52 -0.91 2.62; N5 -0.30 1.13 2.01; C6 0.46 2.32 2.47; H7 0.24 2.52 3.53; H8 0.18 3.20 1.88; H9 1.54 2.14 2.35; Si10 -2.00 1.46 1.53; F11 -2.14 -0.81 1.11; F12 -2.89 1.00 2.79; Ni(s) 0.03 0.71 0.04; Ni(s) -2.63 2.94 0.05; Si(s) -1.63 -1.04 -0.54"}}, "run_times": ["a search for a fragment's poses with the learned potential PET-MAD (84 atoms): 648 s on 16 vCPUs (AMD EPYC).", "a search for a step's saddles with the learned potential PET-MAD (84 atoms): 1,373 s on 16 vCPUs (Intel Xeon).", "rev-vdW-DF2 search for a saddle and its ends in our DFT code, with the learned potential PET-MAD choosing the steps (84 atoms): 562 s on 16 vCPUs (AMD EPYC).", "rev-vdW-DF2 relaxation of a slab in our DFT code (72 atoms): 23 s on 16 vCPUs (AMD EPYC).", "rev-vdW-DF2 single point on a slab in our DFT code, with a search for lower electronic states, 3 runs (72 to 84 atoms): 17 to 997 s each on 16 vCPUs (AMD EPYC, Intel Xeon).", "r²SCAN+rVV10 single point on a slab in our DFT code, with a search for lower electronic states, 2 runs (72 to 84 atoms): 100 to 493 s each on 16 vCPUs (AMD EPYC, Intel Xeon).", "optB88-vdW single point on a slab in our DFT code, with a search for lower electronic states, 2 runs (72 to 84 atoms): 37 to 120 s each on 16 vCPUs (AMD EPYC).", "RPBE single point on a slab in our DFT code, with a search for lower electronic states, 2 runs (72 to 84 atoms): 30 to 35 s each on 16 vCPUs (AMD EPYC).", "searches for saddles and their ends with a learned potential, and not DFT (84 atoms): 8 s on one shared H100.", "rev-vdW-DF2 force constants of an adsorbate by finite differences in our DFT code, 2 runs (84 atoms): 766 to 1,532 s each on 16 vCPUs (Intel Xeon)."]}